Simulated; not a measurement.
{"formula": "PtSb2", "space_group": "Pa-3", "property": "sound speeds, the Debye temperature, and rough estimates of the thermal conductivity", "method": {"name": "Christoffel's equation for sound, starting from the crystal as relaxed in PBE", "program": "dft", "run_in": "PBE", "by_quantity": ["Debye temperature, longitudinal speed of sound, transverse speed of sound: PBE, from the elastic constants"], "in_general": "The elastic constants, from strained cells in the ground state's own method, give the speeds and the Debye temperature. Cahill's model gives the conductivity of a glass, and Slack's formula a rough one for the crystal, with no scattering calculated and the anharmonicity guessed from Poisson's ratio. In our test on 51 measured crystals, with r²SCAN's elastic constants, Slack's was typically off by a factor of 2.6, either way. The ground state's own program gives the stresses. Our own scripts fit the elastic constants to them, and apply the published formulas."}, "values": {"longitudinal_sound_speed_of_a_polycrystal_in_km/s": 4.16, "shear_sound_speed_of_a_polycrystal_in_km/s": 2.33, "Debye_mean_of_the_sound_speeds_in_km/s": 2.57, "highest_sound_speed_in_any_direction_in_km/s": 4.5, "lowest_sound_speed_in_any_direction_in_km/s": 2.07, "acoustic_impedance_of_a_polycrystal_in_MRayl": 43.1, "Debye_temperature_from_the_elastic_constants_in_K": 267, "least_lattice_thermal_conductivity_at_300_K_by_Cahill's_model_in_W/(m_K)": 0.57, "lattice_thermal_conductivity_at_300_K_by_Slack's_formula_in_W/(m_K)": null}, "structure": {"cell": {"a": 6.553}, "sites": [["Pt", "4a", 0, 0, 0], ["Sb", "8c", 0.3748, 0.3748, 0.3748]], "relaxed_in": "PBE", "starting_structure": "a measured one from the Crystallography Open Database"}, "notes_on_the_results": {"notes": ["Sound, from the elastic constants by the DFT code's PBE: in a polycrystal 4.16 km/s lengthwise and 2.33 in shear, from a bulk modulus of 105 GPa, a shear modulus of 56.0 GPa and a density of 10.35 g/cm³. Its acoustic impedance is 43.1 MRayl.", "The three waves' speeds in km/s are 4.50, 2.07 and 2.07 along a. Over all directions they range from 2.07 to 4.50.", "Debye temperature: 267 K, from a mean speed of 2.57 km/s, which is over the single crystal's directions and weights the slowest waves most.", "Cahill's model gives 0.57 W/(m K) at 300 K for the conductivity that its lattice would have as a glass, which is roughly the least that it could have.", "In PBE it is a metal, whose electrons carry and scatter heat, so Slack's estimate is left out."]}, "run_times": {"this_calculation": ["PBE relaxation in a fixed cell for the elastic constants, 2 runs (12 atoms, 11×11×11 k-mesh, 4 steps): 84 to 88 s each on 16 vCPUs (AMD EPYC)."]}}